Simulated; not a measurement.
{"formula": "Zr2InC", "space_group": "P6_3/mmc", "property": "relaxed structure and ground state", "method": {"name": "r²SCAN0", "program": "dft", "in_general": "The crystal is relaxed with density functional theory in a plane-wave PAW code, using r²SCAN0, a hybrid of r²SCAN with a quarter of exact exchange, with spin. DFT starts from a learned potential's guess (PET-MAD or PET-OMat) where that lies near the starting structure, and from the starting structure too where the guess goes far. A few collinear magnetic orders are tried wherever a moment survives, and the relaxation keeps the starting symmetry unless such an order lowers it. All this is at 0 K, for perfectly ordered crystals, without zero-point energy, spin–orbit coupling, a Hubbard U or long-range dispersion forces. Here r²SCAN relaxes each crystal first and searches its magnetic orders. r²SCAN0 then relaxes it again on a coarser k-mesh, and its energy is corrected to the usual mesh by the change that r²SCAN shows between the two. In HSE06, where we tested it, that leaves an error of about 2 meV per atom in an insulator, and up to 20 in a metal. Where both functionals give a crystal no moments and a gap of over 0.15 eV, and r²SCAN shows that the coarser mesh displaces its structure, that is corrected in the same way."}, "notes": ["r²SCAN0 began from r²SCAN's result, and ran on a coarser k-mesh. Its energy is corrected to the usual mesh by the change that r²SCAN shows between the two, which in a metal leaves it uncertain by 5 to 20 meV per atom."], "values": {"volume_Å3_per_atom": 18.2, "density_g_per_cm3": 7.05, "formation_energy_eV_per_atom": -0.913, "band_gap_eV": 0.0, "magnetic_order": "none"}, "structure": {"cell": {"a": 3.351, "c": 14.977}, "sites": [["Zr", "4f", "1/3", "2/3", 0.5822], ["In", "2c", "1/3", "2/3", 0.25], ["C", "2a", 0, 0, 0]], "relaxed_in": "r²SCAN0", "starting_structure": "a calculated one from the Materials Project", "before_relaxation": {"space_group": "P6_3/mmc", "cell": {"a": 3.363, "c": 15.034}, "sites": [["Zr", "4f", "1/3", "2/3", 0.5823], ["In", "2c", "1/3", "2/3", 0.25], ["C", "2a", 0, 0, 0]]}}, "notes_on_the_results": {"notes": ["Relaxed Zr₂InC: space group P6_3/mmc, 8 atoms in the primitive cell, 18.20 Å³ per atom, 7.05 g/cm³", "Neighbours: Zr has 3 C at 2.29 Å, 9 Zr (3 at 3.13 and 6 at 3.35 Å) and 3 In at 3.17 Å. In has 6 Zr at 3.17 Å and 6 In at 3.35 Å [anticuboctahedron]. C has 6 Zr at 2.29 Å [CZr₆ octahedron, angles 86 to 94°].", "Formation energy: −0.913 eV per atom, from ω-Zr (space group P6/mmm; r²SCAN0 puts this form 18 meV per atom lower than hcp Zr), tetragonal In (space group I4/mmm) and graphite (space group P6_3/mmc).", "Magnetism: no moments. No lower state with moments came from a search in r²SCAN.", "r²SCAN had relaxed the crystal to 18.41 Å³ per atom.", "Band gap (r²SCAN0): none, so it is a metal."]}, "run_times": {"this_calculation": ["r²SCAN single point, 7 runs (8 atoms): from 6 s (363 k-points, light settings) to 25 s (900 k-points) on 4 vCPUs, summing to 82 s.", "r²SCAN relaxation (8 atoms, 363 k-points, 5 steps): 11 s on 4 vCPUs (AMD EPYC).", "r²SCAN0 relaxation (8 atoms, 128 k-points, 7 steps): 4.9 min on 16 vCPUs (Intel Xeon).", "Together these used 85 vCPU-minutes."]}}